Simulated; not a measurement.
{"formula": "CsRe(H3PO4)(HPO4)2", "space_group": "P-1", "property": "band gap", "method": {"name": "HSE06, without phonons or spin–orbit coupling", "program": "dft", "known_error": "In our one test on a magnet of a 4d or 5d metal HSE06's gap was about 2 eV wider than the measured one, and in 44 magnetic insulators of 3d metals it missed by 0.7 eV on average."}, "notes": ["Excitations within a partly filled d shell can absorb light far below this gap.", "Spin–orbit coupling, which is left out, may change this gap.", "An atomic sphere holds only a third to three quarters of a 4d or 5d ion's spin.", "Coordinates of k are in the reciprocal axes of the conventional cell.", "The remaining notes are on the crystal's structure and ground state.", "The magnetic orders were compared without spin–orbit coupling, which is strong on Re, and can change which is lowest.", "r²SCAN can choose the wrong magnetic order, or give one to a crystal that really has none."], "structure": {"cell": {"a": 8.675, "b": 8.668, "c": 8.818, "alpha": 116.86, "beta": 102.05, "gamma": 97.34}, "sites": [["Cs", "2i", 0.1541, 0.2617, 0.4301], ["Re", "2i", 0.0605, 0.5418, 0.1412], ["H", "2i", 0.2035, 0.9744, 0.9825], ["H", "2i", 0.301, 0.9729, 0.7346], ["H", "2i", 0.4303, 0.7391, 0.3204], ["H", "2i", 0.4339, 0.3041, 0.9391], ["H", "2i", 0.443, 0.701, 0.7773], ["P", "2i", 0.1748, 0.2283, 0.8898], ["P", "2i", 0.2628, 0.7433, 0.9987], ["P", "2i", 0.3734, 0.7436, 0.5461], ["O", "2i", 0.0323, 0.2417, 0.7608], ["O", "2i", 0.1221, 0.5996, 0.8296], ["O", "2i", 0.1648, 0.3345, 0.0824], ["O", "2i", 0.1738, 0.0362, 0.8384], ["O", "2i", 0.2006, 0.6379, 0.4353], ["O", "2i", 0.2175, 0.9273, 0.0686], ["O", "2i", 0.2654, 0.6966, 0.15], ["O", "2i", 0.3338, 0.3219, 0.875], ["O", "2i", 0.3857, 0.9437, 0.6705], ["O", "2i", 0.4227, 0.7504, 0.9587], ["O", "2i", 0.4584, 0.6625, 0.655], ["O", "2i", 0.5114, 0.2568, 0.5685]], "relaxed_in": "r²SCAN", "starting_structure": "a calculated one from the Open Quantum Materials Database"}, "values": {"band_gap_eV": 3.34, "gap_type": "direct", "valence_top_at": "Γ", "conduction_bottom_at": "Γ", "least_direct_gap_eV": 3.34, "band_gap_with_spin_orbit_eV": null, "sizes_of_the_largest_moments_within_atomic_spheres_μB": {"Re": 0.79}}, "ground_state": {"method": "r²SCAN", "program": "dft", "energy_above_hull_meV_per_atom": 0, "band_gap_eV": 1.99, "band_gap_with_spin_orbit_eV": 1.91, "magnetic_order": "antiferromagnetic"}, "notes_on_the_results": {"notes": ["The conduction bands are as low at the zone-boundary point k = (0, 0, 0.5), to within 0.01 eV.", "HSE06 with spin–orbit coupling isn't set up here for magnets. The change that the coupling makes in r²SCAN would leave a gap of 3.26 eV, but what it does to this partly filled shell there needn't hold in HSE06."]}, "run_times": {"this_property": ["HSE06 single point with band energies (44 atoms, 18 k-points, bands at 6 k-points, spin-polarised): 2.3 min on 32 vCPUs (AMD EPYC)."]}}